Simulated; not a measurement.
{"formula": "ZnH4C4O4", "space_group": "C2/c", "property": "phonon spectrum", "method": {"name": "harmonic phonons by finite displacements in r²SCAN", "program": "The DFT code for the forces and phonopy 4.13 for the interpolation, with our own scripts for the force constants and sums", "known_error": "In our tests of r²SCAN on insulators without moments, the highest optical frequency at Γ, without any longitudinal shift, was typically 1.3% from the measured one (91 crystals) and the entropy at 298 K 1.2% (62), with nine in ten within about 6 and 4%, but one soft polar mode was 30% too low."}, "notes": ["The force constants are from frozen waves at 6 distinct wavevectors, on a superlattice that is at least 9 Å across.", "The LO–TO splitting is from Born charges and ε∞ found by perturbation theory with r²SCAN.", "The sums over the modes are given whether or not the crystal survives to each temperature, and leave out anharmonicity and thermal expansion.", "An instability between the calculated wavevectors could be missed, as could a weak one to a uniform strain.", "The Debye temperature is that of a Debye spectrum with the same mean frequency, and can lie far from the usual one, which rests on the sound waves.", "The dispersion's lines are in the reciprocal axes of the conventional cell, and run from Γ up to the wave that doubles the primitive cell. A point with * is interpolated, which is least sure for the lowest branches, and can make a real mode imaginary. At ζ = 0 the longitudinal modes have their shift for that direction. On a superlattice under 10 Å across, a low mode with * can be off by half or more, as one was in our test of HfVGe.", "Wavevectors q are in the reciprocal axes of the conventional cell.", "The remaining notes are on the crystal's structure and ground state.", "The gap in r²SCAN is typically 20 to 30% too narrow, by our tests."], "caution": "Some of these results are doubtful; see the notes after them.", "structure": {"cell": {"a": 7.09, "b": 6.622, "c": 11.725, "beta": 102.52}, "sites": [["Zn", "4e", 0, 0.0177, 0.25], ["H", "8f", 0.1194, 0.3564, 0.5914], ["H", "8f", 0.2145, 0.4969, 0.4932], ["C", "8f", 0.0985, 0.4966, 0.5412], ["C", "8f", 0.1338, 0.3322, 0.1278], ["O", "8f", 0.0071, 0.1955, 0.1185], ["O", "8f", 0.2133, 0.1728, 0.7929]], "relaxed_in": "r²SCAN", "starting_structure": "a measured one from the Crystallography Open Database"}, "values": {"has_imaginary_modes": null, "highest_frequency_cm-1": 3097, "optical_frequencies_at_gamma_cm-1": [51, 82, 88, 91, 95, 123, 124, 128, 129, 139, 145, 147, 155, 163, 170, 175, 189, 270, 295, 302, 307, 359, 360, 396, 398, 474, 477, 563, 567, 580, 585, 599, 600, 708, 714, 776, 777, 803, 806, 964, 965, 976, 977, 1030, 1031, 1097, 1098, 1198, 1199, 1259, 1259, 1318, 1320, 1362, 1364, 1405, 1411, 1417, 1418, 1454, 1474, 1475, 1476, 1541, 1550, 1561, 1564, 3047, 3048, 3057, 3058, 3078, 3078, 3096, 3096], "frequencies_at_zone_boundary_cm-1": {"q = (0, 0, 1/2)": [17, 17, 46, 46, 70, 70, 102, 102, 117, 117, 131, 131, 141, 141, 150, 150, 166, 166, 191, 191, 278, 278, 308, 308, 368, 368, 397, 397, 475, 475, 565, 565, 583, 583, 600, 600, 714, 714, 776, 776, 806, 806, 965, 965, 976, 976, 1030, 1030, 1097, 1097, 1199, 1199, 1260, 1260, 1319, 1319, 1363, 1363, 1411, 1411, 1418, 1418, 1473, 1473, 1475, 1475, 1553, 1553, 1563, 1563, 3048, 3048, 3058, 3058, 3078, 3078, 3096, 3096], "q = (1/2, 1/2, 0)": [26, 52, 57, 61, 73, 90, 102, 108, 121, 123, 130, 140, 147, 150, 157, 168, 174, 174, 181, 183, 285, 297, 299, 318, 356, 371, 392, 397, 473, 477, 556, 562, 584, 590, 590, 600, 709, 715, 776, 778, 804, 811, 964, 965, 975, 977, 1027, 1036, 1098, 1099, 1197, 1199, 1258, 1263, 1314, 1317, 1361, 1364, 1411, 1414, 1418, 1429, 1455, 1458, 1474, 1479, 1542, 1554, 1604, 1610, 3048, 3048, 3057, 3058, 3078, 3078, 3096, 3096], "q = (1/2, 1/2, 1/2)": [27, 47, 65, 68, 78, 80, 106, 112, 112, 118, 128, 139, 145, 151, 162, 163, 175, 178, 181, 185, 284, 290, 306, 318, 356, 370, 394, 397, 474, 475, 557, 561, 587, 588, 590, 600, 710, 713, 775, 778, 804, 810, 964, 965, 976, 977, 1027, 1036, 1098, 1099, 1197, 1199, 1260, 1262, 1314, 1317, 1361, 1364, 1411, 1414, 1418, 1429, 1455, 1457, 1476, 1478, 1542, 1554, 1604, 1609, 3048, 3048, 3057, 3058, 3078, 3078, 3096, 3096], "q = (1, 0, 0)": [55, 62, 62, 66, 95, 101, 107, 109, 121, 132, 137, 144, 152, 160, 162, 169, 176, 180, 182, 191, 286, 303, 312, 313, 355, 380, 392, 401, 465, 478, 549, 553, 585, 588, 593, 594, 708, 714, 773, 779, 808, 812, 963, 965, 975, 976, 1032, 1034, 1099, 1101, 1197, 1198, 1260, 1264, 1313, 1314, 1357, 1368, 1406, 1409, 1428, 1431, 1452, 1457, 1476, 1480, 1556, 1575, 1602, 1626, 3048, 3048, 3057, 3058, 3077, 3078, 3096, 3096], "q = (1, 0, 1/2)": [58, 58, 65, 65, 98, 98, 112, 112, 122, 122, 136, 136, 159, 159, 169, 169, 181, 181, 183, 183, 292, 292, 314, 314, 367, 367, 397, 397, 472, 472, 551, 551, 590, 590, 592, 592, 711, 711, 776, 776, 810, 810, 964, 964, 976, 976, 1033, 1033, 1100, 1100, 1198, 1198, 1262, 1262, 1314, 1314, 1363, 1363, 1408, 1408, 1430, 1430, 1454, 1454, 1478, 1478, 1564, 1564, 1616, 1616, 3048, 3048, 3058, 3058, 3078, 3078, 3097, 3097]}, "dispersion_cm-1": {"(ζ, 0, 0)": {"ζ = 0": [0, 0, 0, 51, 84, 88, 91, 95, 123, 125, 128, 129, 139, 145, 155, 158, 163, 170, 175, 189, 289, 295, 302, 307, 359, 374, 396, 398, 474, 477, 563, 567, 580, 585, 599, 603, 709, 714, 775, 777, 804, 807, 964, 965, 976, 977, 1030, 1031, 1097, 1098, 1199, 1199, 1259, 1262, 1318, 1320, 1362, 1364, 1406, 1411, 1417, 1418, 1460, 1474, 1475, 1476, 1550, 1561, 1564, 1623, 3047, 3047, 3057, 3058, 3078, 3078, 3096, 3096], "ζ = 1/2*": [42, 47, 60, 70, 91, 97, 106, 111, 118, 123, 135, 137, 145, 151, 162, 167, 169, 172, 175, 194, 282, 295, 312, 319, 362, 367, 396, 397, 472, 476, 556, 559, 586, 590, 594, 597, 709, 715, 776, 779, 807, 810, 964, 965, 976, 977, 1031, 1032, 1099, 1099, 1198, 1199, 1258, 1263, 1316, 1316, 1362, 1364, 1408, 1410, 1425, 1426, 1455, 1456, 1474, 1479, 1555, 1563, 1593, 1619, 3048, 3048, 3057, 3058, 3078, 3078, 3096, 3096], "ζ = 1": [55, 62, 62, 66, 95, 101, 107, 109, 121, 132, 137, 144, 152, 160, 162, 169, 176, 180, 182, 191, 286, 303, 312, 313, 355, 380, 392, 401, 465, 478, 549, 553, 585, 588, 593, 594, 708, 714, 773, 779, 808, 812, 963, 965, 975, 976, 1032, 1034, 1099, 1101, 1197, 1198, 1260, 1264, 1313, 1314, 1357, 1368, 1406, 1409, 1428, 1431, 1452, 1457, 1476, 1480, 1556, 1575, 1602, 1626, 3048, 3048, 3057, 3058, 3077, 3078, 3096, 3096]}, "(0, ζ, 0)": {"ζ = 0": [0, 0, 0, 51, 82, 88, 91, 95, 123, 124, 128, 129, 139, 145, 147, 156, 163, 175, 180, 189, 270, 295, 307, 323, 360, 362, 396, 398, 474, 477, 563, 567, 580, 585, 599, 600, 708, 723, 775, 777, 803, 808, 964, 965, 976, 977, 1030, 1031, 1097, 1098, 1199, 1199, 1259, 1259, 1318, 1320, 1362, 1364, 1405, 1417, 1418, 1426, 1454, 1475, 1476, 1480, 1541, 1561, 1564, 1582, 3047, 3047, 3057, 3057, 3078, 3078, 3096, 3096], "ζ = 1/2*": [38, 55, 68, 71, 83, 84, 100, 106, 116, 127, 128, 136, 143, 154, 154, 163, 167, 169, 182, 187, 285, 291, 299, 313, 358, 372, 390, 400, 469, 476, 556, 560, 584, 590, 592, 596, 708, 716, 773, 781, 805, 809, 964, 965, 973, 975, 1031, 1032, 1098, 1099, 1198, 1198, 1260, 1261, 1316, 1316, 1360, 1365, 1409, 1413, 1424, 1431, 1453, 1461, 1475, 1479, 1553, 1562, 1587, 1601, 3048, 3048, 3057, 3058, 3078, 3078, 3096, 3096], "ζ = 1": [55, 62, 62, 66, 95, 101, 107, 109, 121, 132, 137, 144, 152, 160, 162, 169, 176, 180, 182, 191, 286, 303, 312, 313, 355, 380, 392, 401, 465, 478, 549, 553, 585, 588, 593, 594, 708, 714, 773, 779, 808, 812, 963, 965, 975, 976, 1032, 1034, 1099, 1101, 1197, 1198, 1260, 1264, 1313, 1314, 1357, 1368, 1406, 1409, 1428, 1431, 1452, 1457, 1476, 1480, 1556, 1575, 1602, 1626, 3048, 3048, 3057, 3058, 3077, 3078, 3096, 3096]}, "(0, 0, ζ)": {"ζ = 0": [0, 0, 0, 51, 82, 88, 91, 95, 123, 125, 128, 129, 139, 145, 150, 155, 163, 170, 175, 198, 270, 295, 302, 307, 359, 377, 396, 398, 474, 477, 563, 567, 580, 585, 599, 601, 713, 714, 775, 777, 805, 807, 965, 965, 976, 977, 1030, 1031, 1097, 1098, 1199, 1199, 1259, 1261, 1318, 1320, 1362, 1364, 1411, 1411, 1417, 1418, 1471, 1474, 1475, 1476, 1550, 1556, 1561, 1564, 3047, 3047, 3057, 3058, 3078, 3078, 3096, 3096], "ζ = 1/4*": [10, 14, 29, 48, 74, 83, 94, 100, 120, 121, 130, 130, 139, 144, 150, 152, 164, 169, 181, 197, 272, 288, 306, 307, 362, 375, 396, 398, 475, 476, 564, 566, 581, 584, 600, 601, 713, 714, 776, 777, 805, 806, 965, 965, 976, 977, 1030, 1031, 1097, 1098, 1199, 1199, 1259, 1261, 1318, 1319, 1362, 1364, 1411, 1411, 1417, 1418, 1472, 1474, 1475, 1476, 1551, 1555, 1562, 1564, 3047, 3048, 3057, 3058, 3078, 3078, 3096, 3096], "ζ = 1/2": [17, 17, 46, 46, 70, 70, 102, 102, 117, 117, 131, 131, 141, 141, 150, 150, 166, 166, 191, 191, 278, 278, 308, 308, 368, 368, 397, 397, 475, 475, 565, 565, 583, 583, 600, 600, 714, 714, 776, 776, 806, 806, 965, 965, 976, 976, 1030, 1030, 1097, 1097, 1199, 1199, 1260, 1260, 1319, 1319, 1363, 1363, 1411, 1411, 1418, 1418, 1473, 1473, 1475, 1475, 1553, 1553, 1563, 1563, 3048, 3048, 3058, 3058, 3078, 3078, 3096, 3096]}}, "density_of_states": {"bin_width_cm-1": 200, "percent_of_modes": [26, 10, 10, 5, 8, 8, 8, 14, 2, 0, 0, 0, 0, 0, 0, 10]}, "mean_frequency_cm-1": 962, "mean_frequency_by_element_cm-1": {"Zn": 181, "H": 1665, "C": 904, "O": 510}, "debye_temperature_of_the_mean_frequency_K": 1845, "widest_gap_cm-1": 1421, "branch_groups": [{"branches": 20, "range_cm-1": [0, 202], "kinetic_energy_percent": {"O": 46, "C": 23, "Zn": 21}}, {"branches": 4, "range_cm-1": [270, 323], "kinetic_energy_percent": {"O": 46, "Zn": 26, "C": 25}}, {"branches": 2, "range_cm-1": [355, 382], "kinetic_energy_percent": {"O": 58, "C": 21, "Zn": 18}}, {"branches": 2, "range_cm-1": [390, 401], "kinetic_energy_percent": {"O": 70, "C": 23}}, {"branches": 2, "range_cm-1": [465, 478], "kinetic_energy_percent": {"O": 71, "C": 18}}, {"branches": 2, "range_cm-1": [549, 567], "kinetic_energy_percent": {"H": 57, "C": 30, "O": 13}}, {"branches": 4, "range_cm-1": [580, 603], "kinetic_energy_percent": {"C": 45, "O": 33, "H": 22}}, {"branches": 2, "range_cm-1": [708, 723], "kinetic_energy_percent": {"O": 61, "C": 34}}, {"branches": 2, "range_cm-1": [772, 781], "kinetic_energy_percent": {"O": 57, "C": 34}}, {"branches": 2, "range_cm-1": [803, 812], "kinetic_energy_percent": {"H": 47, "C": 47}}, {"branches": 2, "range_cm-1": [963, 965], "kinetic_energy_percent": {"O": 56, "C": 36}}, {"branches": 2, "range_cm-1": [973, 978], "kinetic_energy_percent": {"O": 48, "C": 39, "H": 13}}, {"branches": 2, "range_cm-1": [1027, 1036], "kinetic_energy_percent": {"C": 66, "H": 32}}, {"branches": 2, "range_cm-1": [1097, 1101], "kinetic_energy_percent": {"C": 72, "H": 25}}, {"branches": 2, "range_cm-1": [1197, 1199], "kinetic_energy_percent": {"H": 80, "C": 19}}, {"branches": 2, "range_cm-1": [1257, 1264], "kinetic_energy_percent": {"H": 70, "C": 22}}, {"branches": 2, "range_cm-1": [1313, 1320], "kinetic_energy_percent": {"H": 91}}, {"branches": 2, "range_cm-1": [1357, 1368], "kinetic_energy_percent": {"H": 55, "C": 36}}, {"branches": 4, "range_cm-1": [1405, 1431], "kinetic_energy_percent": {"H": 69, "C": 22}}, {"branches": 4, "range_cm-1": [1452, 1480], "kinetic_energy_percent": {"C": 53, "H": 24, "O": 23}}, {"branches": 4, "range_cm-1": [1541, 1626], "kinetic_energy_percent": {"C": 69, "O": 26}}, {"branches": 2, "range_cm-1": [3047, 3048], "kinetic_energy_percent": {"H": 94}}, {"branches": 2, "range_cm-1": [3057, 3058], "kinetic_energy_percent": {"H": 95}}, {"branches": 2, "range_cm-1": [3077, 3078], "kinetic_energy_percent": {"H": 91}}, {"branches": 2, "range_cm-1": [3096, 3097], "kinetic_energy_percent": {"H": 91}}], "zero_point_energy_meV_per_atom": 178.8, "vibrational_free_energy_meV_per_atom": {"50 K": 179, "100 K": 177, "200 K": 170, "298 K": 158, "600 K": 101, "1000 K": -15}, "vibrational_entropy_J_per_K_mol_atoms": {"50 K": 1.6, "100 K": 4.4, "200 K": 9.3, "298 K": 13.2, "600 K": 23.0, "1000 K": 32.5}, "isochoric_heat_capacity_J_per_K_mol_atoms": {"50 K": 2.8, "100 K": 5.5, "200 K": 8.7, "298 K": 11.2, "600 K": 16.8, "1000 K": 20.4}, "isochoric_specific_heat_at_298_K_J_per_g_K": 0.803, "mean_on_site_force_constant_N_per_m": {"Zn": 189, "H": 225, "C": 848, "O": 431}, "rms_displacement_along_one_axis_at_298_K_Å": null, "rms_displacement_along_one_axis_at_0_K_Å": null, "rms_displacement_by_axis_at_298_K_Å": null}, "ground_state": {"method": "r²SCAN", "program": "dft", "energy_above_hull_meV_per_atom": 104, "magnetic_order": "none"}, "notes_on_the_results": {"notes": ["The mode of 17 cm⁻¹ at q = (0, 0, 1/2) is within the calculation's noise of zero, and so might be imaginary.", "The optical frequencies at Γ are without the shift of the longitudinal modes, which takes none above the highest.", "The zone's boundary is listed only where a wave doubles the cell. The softest mode there has 42% of its kinetic energy on Zn, 37% on O and 19% on C.", "A mode at Γ or on the zone's boundary is too soft, beside the calculation's noise, to be sure of its frequency or that it's real, so the displacements are unsettled and may be far off, and the sums at 50 to 200 K are less sure than the rest."]}, "run_times": {"this_property": ["r²SCAN single point (26 atoms, 64 k-points): 18 s on 4 vCPUs (AMD EPYC).", "r²SCAN single point, 178 runs: from 6 s (26 atoms, 64 k-points) to 24 s (52 atoms, 32 k-points) on 16 vCPUs, summing to 43 min.", "r²SCAN DFPT permittivity and Born charges with their ground state (26 atoms, 48 k-points, further k-points of its own for the field's response): 10 s on 16 vCPUs (AMD EPYC).", "phonopy, phonon spectrum and thermal properties from given force constants (26 atoms): 9 s on 4 vCPUs (AMD EPYC).", "phonopy, phonon density of states from given force constants (26 atoms): 4 s on 4 vCPUs (AMD EPYC).", "phonopy, phonon dispersion from given force constants (26 atoms): 2 s on 4 vCPUs (AMD EPYC).", "Together these used 12 vCPU-hours."]}}